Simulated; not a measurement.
{"formula": "C10H6Cl4O2P2", "space_group": "P2_1", "property": "spin–orbit splittings at the band edges", "method": {"name": "r²SCAN with spin–orbit coupling", "program": "dft", "known_error": "In our tests on 11 semiconductors with no atom heavier than tellurium, r²SCAN's split-off energies were typically 5% under the measured ones (in Carrier and Wei, arXiv:cond-mat/0403409), while its gaps are usually too narrow, and its spin splittings have had only one test against measurement (Sakano et al., arXiv:1205.3005)."}, "notes": ["The bands, and so the gap, were made self-consistent with spin–orbit coupling, with no atom moved.", "Coordinates of k are in the reciprocal axes of the conventional cell.", "The remaining notes are on the crystal's structure and ground state.", "In a crystal of molecules, the gap in r²SCAN+rVV10 was typically 35 to 45% narrower than by G₀W₀ in our tests."], "structure": {"cell": {"a": 8.186, "b": 10.523, "c": 8.583, "beta": 117.07}, "sites": [["C", "2a", 0.0309, 0, 0.4867], ["C", "2a", 0.0595, 0.9866, 0.6596], ["C", "2a", 0.1164, 0.0947, 0.4382], ["C", "2a", 0.16, 0.0775, 0.7793], ["C", "2a", 0.2456, 0.1778, 0.567], ["C", "2a", 0.2509, 0.1749, 0.7363], ["C", "2a", 0.348, 0.2686, 0.8624], ["C", "2a", 0.3707, 0.2634, 0.5473], ["C", "2a", 0.4457, 0.361, 0.8289], ["C", "2a", 0.4633, 0.3538, 0.6745], ["H", "2a", -0.0077, 0.9112, 0.6949], ["H", "2a", 0.0678, 0.4383, 0.6132], ["H", "2a", 0.1712, 0.0779, 0.9101], ["H", "2a", 0.3437, 0.2638, 0.9867], ["H", "2a", 0.4427, 0.9189, 0.3411], ["H", "2a", 0.519, 0.434, 0.924], ["P", "2a", 0.0146, 0.1304, 0.2092], ["P", "2a", 0.4648, 0.2386, 0.3974], ["O", "2a", 0.0737, 0.2467, 0.1551], ["O", "2a", 0.4063, 0.1287, 0.2795], ["Cl", "2a", 0.0183, 0.9681, 0.0862], ["Cl", "2a", 0.2577, 0.6443, 0.86], ["Cl", "2a", 0.2611, 0.7253, 0.4404], ["Cl", "2a", 0.4514, 0.4088, 0.281]], "relaxed_in": "r²SCAN+rVV10", "starting_structure": "a measured one from the Crystallography Open Database"}, "values": {"r²SCAN_gap_without_the_coupling_eV": 2.95, "r²SCAN_gap_with_the_coupling_eV": 2.95, "valence_top_at": "near k = (0.46, 0, −0.46)", "conduction_bottom_at": "Γ", "valence_spin_splitting_meV": 0, "valence_spin_splitting_coefficient_α_eV_Å": "under 0.05", "conduction_spin_splitting_meV": 0, "conduction_spin_splitting_coefficient_α_eV_Å": "under 0.05"}, "ground_state": {"method": "r²SCAN+rVV10", "program": "dft", "energy_above_hull_meV_per_atom": 146, "magnetic_order": "none"}, "notes_on_the_results": {"notes": ["Without the coupling, neither edge is a threefold level that lies clear of the other bands, so no split-off energy is given.", "Spins at the valence edge: the band's two branches lie within 1 meV of each other. Near the zone-boundary point k = (0.5, 0, −0.5) they have no splitting that is linear in k, or one with a coefficient under 0.05 eV Å. The fit gives about 0.006, which is too small to be resolved here.", "Spins at the conduction edge: the band's two branches lie within 1 meV of each other. Near Γ they have no splitting that is linear in k, or one with a coefficient under 0.05 eV Å.", "The remaining notes are on the crystal's structure and ground state.", "Its volume ends 5% smaller than in the measured structure from which it began. The calculation leaves out thermal and zero-point expansion."]}, "run_times": {"this_property": ["r²SCAN single point, 2 runs (48 atoms): 10 s (16 k-points) and 26 s (60 k-points) on 16 vCPUs.", "r²SCAN single point with band energies, 2 runs (48 atoms, 16 k-points): 20 s (bands at 21 k-points) and 35 s (bands at 69 k-points) on 16 vCPUs.", "r²SCAN+SOC single point with band energies (48 atoms, 16 k-points, with a search for the band edges over many further k-points): 2.2 min on 16 vCPUs (AMD EPYC).", "Together these used 60 vCPU-minutes."]}}